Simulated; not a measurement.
{"formula": "Gd2V2O7", "space_group": "Fd-3m", "property": "surface energy and work function", "of": {"face": "(3 3 1)", "terminations": ["O, with O at 0.11 Å and Gd3VO4 at 0.40 Å beneath it as cut", "2 O, with O at 0.44 Å beneath it as cut"]}, "method": {"name": "r²SCAN on a slab", "program": "dft", "known_error": "In our r²SCAN tests on four faces of Fe and Ni, work functions were 0.25 to 1.0 eV too low, and Fe's mean surface energy matched measurement; other magnets' are untested."}, "notes": ["The slab was started in the crystal's magnetic order, and no other was tried at the face.", "The surface stress is rough: in our test on one face of a metal, it went from 0.8 to 1.9 N/m with the mesh and the thickness.", "The moments are sizes, for each element's outermost atoms, however deep those lie. Each is within a sphere whose radius is about 0.4 of its atom's shortest bond, so a change in that bond at the face changes the value by that alone.", "The cut parts a slightly buckled plane of atoms, and a face that ends in the whole plane can have very different values.", "The cut breaks 10.8 Gd–O (2.18 to 2.49 Å) and 8.1 V–O (1.95 Å) bonds per nm², for the two new faces together.", "The slab's two sides differ, so its energy and stress are their means, and any pair of numbers is in the order of the terminations.", "The slab's atoms weren't shaken in DFT, so any distortion that orders the orbitals at the face may have been missed. In our tests with a U on six faces whose ions have a choice of orbitals, shaking lowered two surface energies, by 12 and 23%.", "The slab is bare and stoichiometric. A learned potential (PET-OMat, with Tb for Gd) chose its cut and starting positions, from which r²SCAN relaxed it, with its middle held. A reconstruction may have been missed, and no other thickness was tried.", "The remaining notes are on the crystal's structure and ground state.", "Without a U, r²SCAN can turn an insulating oxide or halide with moments into a metal.", "r²SCAN can give a metal moments that are too large, or that the real one lacks, and can choose the wrong order."], "caution": "Some of these results are doubtful; see the notes after them.", "values": {"mean_surface_energy_J_per_m2": 0.97, "work_function_eV": [4.02, 3.51], "mean_tensile_surface_stress_averaged_over_directions_N_per_m": 0.8, "outer_atoms_move_out_from_slab_middle_A": [{"O": -0.12}, {"O": -0.05}], "moment_within_spheres_of_topmost_atoms_μB": [{"Gd": 6.81, "V": 0.7}, {"Gd": 6.78, "V": {"least": 0.69, "greatest": 1.05}}], "their_moment_within_spheres_in_the_crystal_μB": [{"Gd": 6.81, "V": 0.84}, {"Gd": 6.81, "V": 0.85}]}, "structure": {"origin_choice": 2, "cell": {"a": 10.082}, "sites": [["Gd", "16c", 0, 0, 0], ["V", "16d", 0.5, 0.5, 0.5], ["O", "8a", 0.125, 0.125, 0.125], ["O", "48f", 0.4225, 0.125, 0.125]], "relaxed_in": "r²SCAN", "starting_structure": "a calculated one from the Alexandria database", "slab": {"atoms": 110, "thickness_A": 11.6, "surface_cell": {"a": 7.13, "b": 15.94, "gamma": 77.1}}}, "ground_state": {"method": "r²SCAN", "program": "dft", "energy_above_hull_meV_per_atom": 72, "magnetic_order": "ferrimagnetic"}, "notes_on_the_results": {"notes": ["In r²SCAN+U (U = 1 eV on V) the crystal has a gap of 0.40 eV. Here it's relaxed and cut without the U, which our slabs keep only for closed shells, or for magnets with a clear gap. The slab's d or f electrons may still have settled in other orbitals than the crystal's, which isn't checked directly.", "Another cut of this face gives 0.96 J/m², as the mean of its two sides.", "The remaining notes are on the crystal's structure and ground state.", "Learned potentials relaxed some other structures of this formula and put them higher, and DFT didn't calculate them, so one may still be lower."]}, "run_times": {"this_property": ["The learned potential PET-OMat, first guess at the structure, which DFT may not use (22 atoms): 8 s on 4 vCPUs (Intel Xeon).", "The learned potential PET-OMat, screening and relaxations of candidate slabs, 5 runs: from 9 s (at most 96 atoms) to 3.0 min (at most 148 atoms, 3 faces) on 16 vCPUs (Intel Xeon), summing to 8.8 min.", "r²SCAN relaxation in a fixed cell, 2 runs (spin-polarised, cell with vacuum): 3.4 min (44 atoms, 36 k-points, 9 steps) and 6.8 min (66 atoms, 24 k-points, 11 steps) on 16 vCPUs (AMD EPYC).", "r²SCAN relaxation in a fixed cell, 2 runs (110 atoms, 18 k-points, spin-polarised, cell with vacuum, 7 steps): 9.6 to 17 min each on 32 vCPUs.", "r²SCAN single point, 5 runs (spin-polarised): from 3.0 min (44 atoms, 64 k-points, cell with vacuum) to 17 min (22 atoms, 928 k-points) on 16 vCPUs, summing to 35 min.", "r²SCAN single point, 2 runs (110 atoms, 32 k-points, spin-polarised, cell with vacuum): 7.5 to 15 min each on 32 vCPUs.", "Together these used 41 vCPU-hours.", "These runs were for 4 cuts of its faces together."]}}